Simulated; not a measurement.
{"formula": "Sr2ZnTeS5", "space_group": "Cmc2_1", "property": "Raman spectrum", "method": {"name": "harmonic modes at Γ, from force constants, Born charges and Raman tensors by perturbation theory in r²SCAN, with Placzek's formula for a powder's areas at 532 nm and 300 K, off resonance", "program": "The DFT code, with our own scripts for the modes, their symmetries and their areas", "known_error": "In our tests on 40 insulators, half of 110 measured Raman lines were met within 1.4%, and nine in ten within 7%; none of those crystals had an imaginary mode at Γ."}, "notes": ["Strongest means of largest area. Widths aren't calculated, and a narrow line may stand taller.", "A mode whose frequency is imaginary or zero has no Raman strength.", "Only a few kinds of bond are examined in naming a mode's motion, so it may also stretch others.", "Polar modes are given at their transverse frequencies, with only the Raman area that is scattered within about 15 cm⁻¹ of those. Their longitudinal and oblique waves scatter at other frequencies, and are left out of the lines, the total and the shares.", "A negative frequency is an imaginary one.", "Stability away from Γ wasn't calculated.", "The values leave out spin–orbit coupling."], "caution": "Some of these results are doubtful; see the notes after them.", "values": {"lines_allowed_by_symmetry": 51, "strongest_line_cm-1": null, "strongest_line_percent_of_area": null, "strongest_line_efficiency_1e-9_per_cm_per_sr": null, "total_efficiency_1e-9_per_cm_per_sr": null, "lines": [{"frequency_cm-1": -137, "symmetry": "B1", "area_percent_of_strongest": null, "kinetic_energy_and_motion": "S 65%, Te 34%"}, {"frequency_cm-1": -60, "symmetry": "A2", "area_percent_of_strongest": null, "kinetic_energy_and_motion": "Te 88%"}, {"frequency_cm-1": 38, "symmetry": "A1", "area_percent_of_strongest": null, "kinetic_energy_and_motion": "Sr 29%, Te 28%, S 26%"}, {"frequency_cm-1": 56, "symmetry": "A1", "area_percent_of_strongest": null, "kinetic_energy_and_motion": "Sr 33%, Zn 24%, Te 22%"}, {"frequency_cm-1": 59, "symmetry": "B2", "area_percent_of_strongest": null, "kinetic_energy_and_motion": "Sr 89%"}, {"frequency_cm-1": 63, "symmetry": "A2", "area_percent_of_strongest": null, "kinetic_energy_and_motion": "Sr 75%, S 22%"}, {"frequency_cm-1": 67, "symmetry": "A1", "area_percent_of_strongest": null, "kinetic_energy_and_motion": "Sr 64%, Zn 20%, S 16%"}, {"frequency_cm-1": 70, "symmetry": "B1", "area_percent_of_strongest": null, "kinetic_energy_and_motion": "Sr 48%, Te 25%, S 22%"}, {"frequency_cm-1": 76, "symmetry": "B2", "area_percent_of_strongest": null, "kinetic_energy_and_motion": "Te 56%, S 22%"}, {"frequency_cm-1": 77, "symmetry": "A2", "area_percent_of_strongest": null, "kinetic_energy_and_motion": "Zn 68%, S 29%"}, {"frequency_cm-1": 83, "symmetry": "A1", "area_percent_of_strongest": null, "kinetic_energy_and_motion": "Sr 39%, S 32%, Zn 17%"}, {"frequency_cm-1": 83, "symmetry": "B1", "area_percent_of_strongest": null, "kinetic_energy_and_motion": "Zn 57%, S 27%"}, {"frequency_cm-1": 85, "symmetry": "B2", "area_percent_of_strongest": null, "kinetic_energy_and_motion": "Zn 60%, S 28%"}, {"frequency_cm-1": 92, "symmetry": "A2", "area_percent_of_strongest": null, "kinetic_energy_and_motion": "Sr 89%"}, {"frequency_cm-1": 92, "symmetry": "B2", "area_percent_of_strongest": null, "kinetic_energy_and_motion": "Zn 46%, Sr 25%, S 20%"}, {"frequency_cm-1": 100, "symmetry": "A1", "area_percent_of_strongest": null, "kinetic_energy_and_motion": "S 32%, Sr 28%, Te 22%"}, {"frequency_cm-1": 104, "symmetry": "B1", "area_percent_of_strongest": null, "kinetic_energy_and_motion": "Sr 98%"}, {"frequency_cm-1": 107, "symmetry": "B2", "area_percent_of_strongest": null, "kinetic_energy_and_motion": "Sr 91%"}, {"frequency_cm-1": 108, "symmetry": "B2", "area_percent_of_strongest": null, "kinetic_energy_and_motion": "Sr 37%, Te 26%, S 25%"}, {"frequency_cm-1": 111, "symmetry": "A1", "area_percent_of_strongest": null, "kinetic_energy_and_motion": "Sr 40%, Zn 32%, S 19%"}, {"frequency_cm-1": 113, "symmetry": "A2", "area_percent_of_strongest": null, "kinetic_energy_and_motion": "S 78%"}, {"frequency_cm-1": 138, "symmetry": "A1", "area_percent_of_strongest": null, "kinetic_energy_and_motion": "Sr 67%, S 27%"}, {"frequency_cm-1": 148, "symmetry": "B2", "area_percent_of_strongest": null, "kinetic_energy_and_motion": "Sr 56%, S 32%"}, {"frequency_cm-1": 158, "symmetry": "B2", "area_percent_of_strongest": null, "kinetic_energy_and_motion": "S 62%, Te 22%, Sr 15%"}, {"frequency_cm-1": 169, "symmetry": "A1", "area_percent_of_strongest": null, "kinetic_energy_and_motion": "S 82%"}, {"frequency_cm-1": 172, "symmetry": "B2", "area_percent_of_strongest": null, "kinetic_energy_and_motion": "S 82%"}, {"frequency_cm-1": 175, "symmetry": "A1", "area_percent_of_strongest": null, "kinetic_energy_and_motion": "S 70%, Sr 20%"}, {"frequency_cm-1": 180, "symmetry": "B1", "area_percent_of_strongest": null, "kinetic_energy_and_motion": "S 95%"}, {"frequency_cm-1": 183, "symmetry": "A2", "area_percent_of_strongest": null, "kinetic_energy_and_motion": "S 89%"}, {"frequency_cm-1": 197, "symmetry": "B2", "area_percent_of_strongest": null, "kinetic_energy_and_motion": "S 84%"}, {"frequency_cm-1": 203, "symmetry": "A1", "area_percent_of_strongest": null, "kinetic_energy_and_motion": "S 61%, Te 22%, Sr 15%"}, {"frequency_cm-1": 210, "symmetry": "A1", "area_percent_of_strongest": null, "kinetic_energy_and_motion": "S 81%"}, {"frequency_cm-1": 215, "symmetry": "B2", "area_percent_of_strongest": null, "kinetic_energy_and_motion": "S 93%"}, {"frequency_cm-1": 216, "symmetry": "A2", "area_percent_of_strongest": null, "kinetic_energy_and_motion": "S 91%"}, {"frequency_cm-1": 217, "symmetry": "B1", "area_percent_of_strongest": null, "kinetic_energy_and_motion": "S 82%, Sr 16%"}, {"frequency_cm-1": 222, "symmetry": "A1", "area_percent_of_strongest": null, "kinetic_energy_and_motion": "S 69%, Te 28%"}, {"frequency_cm-1": 223, "symmetry": "A2", "area_percent_of_strongest": null, "kinetic_energy_and_motion": "S 94%"}, {"frequency_cm-1": 229, "symmetry": "B2", "area_percent_of_strongest": null, "kinetic_energy_and_motion": "S 92%"}, {"frequency_cm-1": 231, "symmetry": "B1", "area_percent_of_strongest": null, "kinetic_energy_and_motion": "S 100%"}, {"frequency_cm-1": 249, "symmetry": "A1", "area_percent_of_strongest": null, "kinetic_energy_and_motion": "S 97%"}, {"frequency_cm-1": 251, "symmetry": "B2", "area_percent_of_strongest": null, "kinetic_energy_and_motion": "S 85%"}, {"frequency_cm-1": 256, "symmetry": "A1", "area_percent_of_strongest": null, "kinetic_energy_and_motion": "S 84%"}, {"frequency_cm-1": 261, "symmetry": "A1", "area_percent_of_strongest": null, "kinetic_energy_and_motion": "S 84%"}, {"frequency_cm-1": 263, "symmetry": "B2", "area_percent_of_strongest": null, "kinetic_energy_and_motion": "S 93%"}, {"frequency_cm-1": 279, "symmetry": "B2", "area_percent_of_strongest": null, "kinetic_energy_and_motion": "S 75%, Te 21%"}, {"frequency_cm-1": 280, "symmetry": "A2", "area_percent_of_strongest": null, "kinetic_energy_and_motion": "S 77%, Zn 23%; stretches Zn–S"}, {"frequency_cm-1": 280, "symmetry": "B1", "area_percent_of_strongest": null, "kinetic_energy_and_motion": "S 77%, Zn 23%; stretches Zn–S"}, {"frequency_cm-1": 296, "symmetry": "A1", "area_percent_of_strongest": null, "kinetic_energy_and_motion": "S 92%"}, {"frequency_cm-1": 301, "symmetry": "B2", "area_percent_of_strongest": null, "kinetic_energy_and_motion": "S 90%"}, {"frequency_cm-1": 321, "symmetry": "A1", "area_percent_of_strongest": null, "kinetic_energy_and_motion": "S 77%, Zn 22%; stretches Zn–S"}, {"frequency_cm-1": 338, "symmetry": "B2", "area_percent_of_strongest": null, "kinetic_energy_and_motion": "S 70%, Zn 29%; stretches Zn–S"}], "optical_modes_by_where_symmetry_allows_them": {"Raman": "9A2", "Raman and infrared": "17A1 + 8B1 + 17B2"}, "mean_electronic_permittivity": 7.97}, "structure": {"cell": {"a": 3.979, "b": 17.471, "c": 12.392}, "sites": [["Sr", "4a", 0, 0.097, 0], ["Sr", "4a", 0, 0.1228, 0.3706], ["Zn", "4a", 0, 0.4418, 0.227], ["Te", "4a", 0, 0.2192, 0.6524], ["S", "4a", 0, 0.056, 0.6275], ["S", "4a", 0, 0.2717, 1.0027], ["S", "4a", 0, 0.3004, 0.2953], ["S", "4a", 0, 0.3601, 0.6782], ["S", "4a", 0, 0.499, 0.3913]], "relaxed_in": "r²SCAN", "starting_structure": "a calculated one from the Alexandria database"}, "ground_state": {"method": "r²SCAN", "program": "dft", "energy_above_hull_meV_per_atom": 52, "magnetic_order": "none"}, "notes_on_the_results": {"notes": ["Its lines under 50 cm⁻¹ aren't counted among the strongest, in the shares or in the efficiencies. They lie close to the laser's own line, and their areas go nearly as the inverse square of an unsure frequency. As calculated, and in percent of the strongest line above 50 cm⁻¹, the area is 13 at 38 cm⁻¹.", "By the unsettled areas, the line of largest area above 50 cm⁻¹, at 249 cm⁻¹ and of symmetry A1, has an efficiency of 12474 × 10⁻⁹ per cm and steradian, and 27% of the area of all the transverse lines above 50 cm⁻¹. Together, they have 46648 × 10⁻⁹ per cm and steradian.", "The line at 231 cm⁻¹ is 86% as strong as the strongest, so a small error could make them change places.", "No strongest line or area counts as a value, since the structure is unstable as calculated.", "In the vibration at 249 cm⁻¹, with the largest move of an atom taken as 0.1 Å, the first-order changes of length include 0.00 to +0.03 Å for Zn–S (2.27 to 2.61 Å long, and changing most at 2.61), −0.04 to +0.06 Å for Te–S (2.48 to 2.87 Å long, and changing most at 2.73) and −0.06 to +0.05 Å for Sr–S (2.93 to 3.39 Å long, and changing most at 3.17).", "For the three strongest lines above 50 cm⁻¹ by the unsettled areas, the sites with at least 15% of the kinetic energy are: S2 (41%) and S3 (31%) in the A1 line at 249 cm⁻¹; S2 (54%) and S3 (46%) in the B1 line at 231 cm⁻¹; S2 (24%), Te (22%) and S3 (16%) in the A1 line at 203 cm⁻¹. An element's sites are numbered in the structure's order.", "With a least direct gap of only 1.02 eV in r²SCAN, the Raman strengths are rough, and in our test a gap of 1.2 eV gave ZnO the wrong strongest line. They grow fast as a gap narrows, so any error in the gap shows in them, and a laser of 2.33 eV that is near the real gap, or above it, gives other strengths, by resonance.", "An imaginary frequency means that in r²SCAN the crystal would distort along that vibration. Moving the atoms along the vibration at 137i cm⁻¹ would lower the space group to Cc.", "The remaining notes are on the crystal's structure and ground state.", "Without spin–orbit coupling, a narrow gap in r²SCAN of a compound of Sb, Te, Hg or Tl can be too wide as well as too narrow."]}, "run_times": {"this_property": ["r²SCAN DFPT Γ-point phonons, permittivity and Born charges with their ground state (18 atoms, 81 k-points, 300-point k-mesh for the density and further k-points of its own for the field's response): 7.5 min on 16 vCPUs (Intel Xeon).", "r²SCAN DFPT Raman tensors and χ⁽²⁾ with their ground state (18 atoms, 24 k-points, 192-point k-mesh for the density and further k-points of its own for the field's response): 45 min on 16 vCPUs (Intel Xeon).", "Together these used 14 vCPU-hours."]}}